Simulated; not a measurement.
{"formula": "RhBiSb", "space_group": "P2_1/c", "property": "orbital make-up of the electronic states", "method": {"name": "r²SCAN, with Löwdin's projections of the states", "program": "our DFT code", "known_error": "In our tests on 61 crystals, our DFT code and VASP agreed within 0.05 eV on a centre and 1 point on a share nine times in ten, but another choice of orbitals often changes a share by 10 to 60% of itself, and typically moves a centre by 0.1 eV, or by 0.3 for an early metal's d and 0.7 for a metal's p."}, "notes": ["Our DFT code projects the states on free atoms' orbitals, made orthogonal by Löwdin's method, and our own script averages over energy, so counts and shares are approximate.", "A shell's centre is the mean energy of the middle 80% of its filled states, over all its element's atoms, and its marks are the means around their 10% and 90% points. Its count includes its share of the bonds, so a formally empty shell has one too.", "Energies are from the Fermi level, and states are counted down to −12 eV, or −17 for Bi 6s, Bi 6p, Sb 5s and Sb 5p. A shell may have gaps between its marks, so its centre is a mean and needn't be a level. Weight in a distant band can pull a mark far out, and the centre too.", "Densities of states are of both spins, and are converged to about 5%, except beside narrow peaks and in dips. Those at the Fermi level are averaged over about 0.1 eV, so beside a steep edge they take in its tail.", "The rest of the states lies in shells that aren't named, such as most elements' outer s, or in no orbital, as between the atoms. Most metals' empty p shells aren't projected on, so their neighbours' counts and shares take in part of that weight.", "These states are calculated without spin–orbit coupling, which would split Bi 6p and Sb 5p."], "caution": "The crystal's structure or ground state is in some doubt; see the notes after the results.", "structure": {"cell": {"a": 6.81, "b": 6.736, "c": 6.879, "beta": 116.98}, "sites": [["Rh", "4e", 0.2409, 0.0081, 0.2207], ["Bi", "4e", 0.1559, 0.6397, 0.3262], ["Sb", "4e", 0.3519, 0.1382, 0.6266]], "relaxed_in": "r²SCAN", "starting_structure": "a calculated one from the Open Quantum Materials Database"}, "values": {"filled_shells": {"Rh 4d": {"electrons_per_atom": 8.4, "centre_eV": -2.82, "lower_mark_eV": -4.6, "upper_mark_eV": -1.4}, "Bi 6s": {"electrons_per_atom": 1.8, "centre_eV": -11.27, "lower_mark_eV": -12.5, "upper_mark_eV": -6.5}, "Bi 6p": {"electrons_per_atom": 3.1, "centre_eV": -3.22, "lower_mark_eV": -6.5, "upper_mark_eV": -0.8}, "Sb 5s": {"electrons_per_atom": 1.7, "centre_eV": -9.5, "lower_mark_eV": -11.3, "upper_mark_eV": -5.7}, "Sb 5p": {"electrons_per_atom": 3.2, "centre_eV": -3.22, "lower_mark_eV": -6.2, "upper_mark_eV": -0.9}}, "states_at_the_fermi_level_per_eV_per_atom": 0.13, "mean_states_per_eV_per_atom_in_ranges_from_the_fermi_level": {"−1.5 to 0 eV": 0.57, "−0.3 to 0 eV": 0.12, "0 to 0.3 eV": 0.26, "0 to 1.5 eV": 0.42}, "shares_at_the_fermi_level_percent": {"Rh 4d": 38, "Bi 6p": 27, "Sb 5p": 23, "Sb 5s": 5, "Bi 6s": 3, "the rest": 3}, "states_at_the_fermi_level_per_eV_per_atom_of_its_element": {"Rh 4d": 0.14, "Bi 6s": 0.012, "Bi 6p": 0.1, "Sb 5s": 0.02, "Sb 5p": 0.089}}, "ground_state": {"method": "r²SCAN", "program": "our DFT code", "energy_above_hull_meV_per_atom": 29, "magnetic_order": "none"}, "notes_on_the_results": {"notes": ["Within 1.5 eV of the Fermi level the density of states, per eV and atom and averaged over about 0.1 eV, is highest (1.06) at −1.40 eV. Within 1.5 eV of the Fermi level it is lowest (0.095) at −0.05 eV.", "The remaining notes are on the crystal's structure and ground state.", "Started from a learned potential's guess instead, DFT relaxes the crystal into another form, with space group P2_1/c and 23.51 Å³ per atom, which is 29 meV per atom lower.", "The crystal lies 29 meV per atom above another structure of this formula, one built by analogy with a form of RhSbAs, in space group P2_1/c too but with its atoms arranged differently.", "Spin–orbit coupling takes the ground state's density of states at the Fermi level from 0.13 to 0.10 per eV per atom."]}, "run_times": {"this_property": ["Our DFT code, r²SCAN single point with density of states (12 atoms, 6×6×6 k-mesh, 1,210-point k-mesh for the density of states): 58 s on 16 vCPUs (AMD EPYC)."]}}